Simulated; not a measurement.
{"material": "amorphous Hf₀.₆Al₀.₄O₁.₈ on GaN", "family": "amorphous insulators on GaN and silicon carbide", "design": {"channel": "GaN", "host": "Hf", "guest": "Al", "share": 0.4, "nitrogen": 0}, "what": "one periodic stack of amorphous Hf₀.₆Al₀.₄O₁.₈ and GaN(0001), with two interfaces", "formula": "Al16Ga120Hf24H18N120O81", "method": "Quenched from the melt with the learned potential PET-MAD, and partly relaxed in r²SCAN with the channel's inner planes held. The barriers use this stack's line-up, HSE06 edges for the channel, and dielectric-dependent PBE0 edges for the vibrating glass. The channel is two mirrored halves, whose backs are capped with hydrogen and face each other across a gap.", "check_against_measurements": {"summary": "Barriers for holes were compared with 18 photoemission values from three groups, mostly of simple oxides on GaN. A change of insulator within one group's values was 0.63 eV off, against 1.03 eV for predicting no change, but among the metal oxides alone it was hardly better than predicting no change. Barriers for electrons failed the same check (1.6 eV off, no better than no change), and oxynitrides, the interface's own dipole and the other properties are unchecked.", "properties": {"barrier for holes": {"bar": "missed, with an error in a change of 0.63 eV, where 0.5 was allowed and predicting no change gives 1.03", "least_change_taken_as_resolved": "0.65 eV"}}, "failed": {"barrier for electrons": "an error in a change of 1.63 eV, against a bar of 0.50 and 1.60 for predicting no change"}}, "known_limit": "Against 12 measured cases on GaN and SiC, ten of this method's conduction edges were within about 0.8 eV, as often high as low. MgO's was about 3 eV too low, and that of an oxide of Al and Ti 1.5 eV too high. So a change in the barrier for electrons between insulators was no better than predicting none.", "caveats": ["By our own rule, a cell is partly crystallised if its cations' strongest Bragg peak is over half a perfect crystal's. Glassy ones have 0.15 to 0.4 of it, and some lie between.", "The hybrid's gaps of these glasses can miss those of real films by about 2 eV either way. Silica's is 9.9 eV against a measured 8.9 (Afanas'ev and Stesmans, 2000), and MgO's barriers on GaN are 2.3 eV for holes and 0.1 for electrons, against a measured 1.2 and 2.8 (Supardan and colleagues, 2019)."], "against_photoemission": "This very pair wasn't compared. In the check's HfO₂ on GaN, the barrier for holes is 0.31 eV above the median of 2 series of measurements (whose values span 1.3 eV). This design may miss by another amount.", "quench_ps": 13.8, "partly_crystallised": false, "strongest_bragg_peak_of_the_cations": 0.311, "barriers_ev": {"electrons": 2.098, "holes": 1.33}, "r2scan_gap_at_one_k_point_ev": 2.429, "largest_force_left_ev_angstrom": 0.049, "structure_from_learned_potential": {"lattice_angstrom": [[9.567, 5.524, 0.0], [-9.567, 5.524, 0.0], [0.0, 0.0, 45.774]], "sites_fractional": [["Ga", 0.0041, 0.4995, 0.6121], ["Ga", 0.1679, 0.8288, 0.6144], ["Ga", 0.9929, 0.9914, 0.6144], ["Ga", 0.1599, 0.3244, 0.6132], ["Ga", 0.3354, 0.6668, 0.611], ["Ga", 0.3298, 0.1629, 0.6167], ["Ga", 0.4956, 0.4941, 0.6145], ["Ga", 0.662, 0.825, 0.6117], ["Ga", 0.5011, 0.9975, 0.6129], ["Ga", 0.667, 0.3275, 0.6133], ["Ga", 0.8325, 0.662, 0.6104], ["Ga", 0.8343, 0.1658, 0.6095], ["N", 0.1683, 0.6658, 0.5983], ["N", 0.3327, 0.999, 0.6003], ["N", 0.1626, 0.1577, 0.5999], ["N", 0.3291, 0.4938, 0.5995], ["N", 0.5009, 0.833, 0.5979], ["N", 0.4983, 0.3285, 0.6011], ["N", 0.6623, 0.6573, 0.5981], ["N", 0.8296, 0.9932, 0.5984], ["N", 0.6652, 0.1634, 0.5979], ["N", 0.834, 0.495, 0.5987], ["N", 0.0019, 0.831, 0.5996], ["N", 0.0019, 0.3343, 0.5978], ["Ga", 0.1668, 0.6671, 0.556], ["Ga", 0.3331, 0.0004, 0.5573], ["Ga", 0.1665, 0.1649, 0.5571], ["Ga", 0.3329, 0.4988, 0.5566], ["Ga", 0.5005, 0.834, 0.5557], ["Ga", 0.4994, 0.3324, 0.5574], ["Ga", 0.6654, 0.6648, 0.5559], ["Ga", 0.8332, 0.9986, 0.556], ["Ga", 0.666, 0.1663, 0.5558], ["Ga", 0.8333, 0.4987, 0.5561], ["Ga", 0.0013, 0.834, 0.5566], ["Ga", 0.0011, 0.3342, 0.5556], ["N", 0.0, 0.5, 0.5422], ["N", 0.1667, 0.8333, 0.5422], ["N", 0.0, 0.0, 0.5422], ["N", 0.1667, 0.3333, 0.5422], ["N", 0.3333, 0.6667, 0.5422], ["N", 0.3333, 0.1667, 0.5422], ["N", 0.5, 0.5, 0.5422], ["N", 0.6667, 0.8333, 0.5422], ["N", 0.5, 0.0, 0.5422], ["N", 0.6667, 0.3333, 0.5422], ["N", 0.8333, 0.6667, 0.5422], ["N", 0.8333, 0.1667, 0.5422], ["Ga", 0.0, 0.5, 0.4995], ["Ga", 0.1667, 0.8333, 0.4995], ["Ga", 0.0, 0.0, 0.4995], ["Ga", 0.1667, 0.3333, 0.4995], ["Ga", 0.3333, 0.6667, 0.4995], ["Ga", 0.3333, 0.1667, 0.4995], ["Ga", 0.5, 0.5, 0.4995], ["Ga", 0.6667, 0.8333, 0.4995], ["Ga", 0.5, 0.0, 0.4995], ["Ga", 0.6667, 0.3333, 0.4995], ["Ga", 0.8333, 0.6667, 0.4995], ["Ga", 0.8333, 0.1667, 0.4995], ["N", 0.1667, 0.6667, 0.4855], ["N", 0.3333, 1.0, 0.4855], ["N", 0.1667, 0.1667, 0.4855], ["N", 0.3333, 0.5, 0.4855], ["N", 0.5, 0.8333, 0.4855], ["N", 0.5, 0.3333, 0.4855], ["N", 0.6667, 0.6667, 0.4855], ["N", 0.8333, 1.0, 0.4855], ["N", 0.6667, 0.1667, 0.4855], ["N", 0.8333, 0.5, 0.4855], ["N", 0.0, 0.8333, 0.4855], ["N", 1.0, 0.3333, 0.4855], ["Ga", 0.1667, 0.6667, 0.4427], ["Ga", 0.3333, 1.0, 0.4427], ["Ga", 0.1667, 0.1667, 0.4427], ["Ga", 0.3333, 0.5, 0.4427], ["Ga", 0.5, 0.8333, 0.4427], ["Ga", 0.5, 0.3333, 0.4427], ["Ga", 0.6667, 0.6667, 0.4427], ["Ga", 0.8333, 1.0, 0.4427], ["Ga", 0.6667, 0.1667, 0.4427], ["Ga", 0.8333, 0.5, 0.4427], ["Ga", 0.0, 0.8333, 0.4427], ["Ga", 1.0, 0.3333, 0.4427], ["N", 0.0, 0.5, 0.4288], ["N", 0.1667, 0.8333, 0.4288], ["N", 0.0, 0.0, 0.4288], ["N", 0.1667, 0.3333, 0.4288], ["N", 0.3333, 0.6667, 0.4288], ["N", 0.3333, 0.1667, 0.4288], ["N", 0.5, 0.5, 0.4288], ["N", 0.6667, 0.8333, 0.4288], ["N", 0.5, 0.0, 0.4288], ["N", 0.6667, 0.3333, 0.4288], ["N", 0.8333, 0.6667, 0.4288], ["N", 0.8333, 0.1667, 0.4288], ["Ga", 0.0, 0.5, 0.386], ["Ga", 0.1667, 0.8333, 0.386], ["Ga", 0.0, 0.0, 0.386], ["Ga", 0.1667, 0.3333, 0.386], ["Ga", 0.3333, 0.6667, 0.386], ["Ga", 0.3333, 0.1667, 0.386], ["Ga", 0.5, 0.5, 0.386], ["Ga", 0.6667, 0.8333, 0.386], ["Ga", 0.5, 0.0, 0.386], ["Ga", 0.6667, 0.3333, 0.386], ["Ga", 0.8333, 0.6667, 0.386], ["Ga", 0.8333, 0.1667, 0.386], ["N", 0.1667, 0.6667, 0.372], ["N", 0.3333, 1.0, 0.372], ["N", 0.1667, 0.1667, 0.372], ["N", 0.3333, 0.5, 0.372], ["N", 0.5, 0.8333, 0.372], ["N", 0.5, 0.3333, 0.372], ["N", 0.6667, 0.6667, 0.372], ["N", 0.8333, 1.0, 0.372], ["N", 0.6667, 0.1667, 0.372], ["N", 0.8333, 0.5, 0.372], ["N", 0.0, 0.8333, 0.372], ["N", 1.0, 0.3333, 0.372], ["H", 0.3333, 1.0, 0.3497], ["H", 0.1667, 0.1667, 0.3497], ["H", 0.3333, 0.5, 0.3497], ["H", 0.5, 0.8333, 0.3497], ["H", 0.6667, 0.6667, 0.3497], ["H", 0.6667, 0.1667, 0.3497], ["H", 0.8333, 0.5, 0.3497], ["H", 0.0, 0.8333, 0.3497], ["H", 1.0, 0.3333, 0.3497], ["Ga", 0.9975, 0.4978, 0.0009], ["Ga", 0.1733, 0.8358, 0.0002], ["Ga", 0.0039, 0.9937, 0.9984], ["Ga", 0.1716, 0.3389, 0.0026], ["Ga", 0.344, 0.6707, 0.9991], ["Ga", 0.341, 0.1715, 0.9983], ["Ga", 0.5029, 0.5022, 0.0016], ["Ga", 0.67, 0.8356, 0.0005], ["Ga", 0.5036, 0.0036, 0.0012], ["Ga", 0.6675, 0.3383, 0.0011], ["Ga", 0.837, 0.6666, 0.999], ["Ga", 0.8407, 0.1679, 0.0006], ["N", 0.1714, 0.6658, 0.012], ["N", 0.3366, 0.0046, 0.0142], ["N", 0.1691, 0.1657, 0.0115], ["N", 0.3387, 0.5051, 0.0156], ["N", 0.5046, 0.8373, 0.0147], ["N", 0.4997, 0.334, 0.0152], ["N", 0.672, 0.6694, 0.0133], ["N", 0.8404, 0.9999, 0.0139], ["N", 0.673, 0.1711, 0.013], ["N", 0.8349, 0.5024, 0.0151], ["N", 0.0038, 0.8312, 0.014], ["N", 0.0026, 0.3348, 0.0155], ["Ga", 0.1677, 0.6666, 0.056], ["Ga", 0.3336, 0.0009, 0.0567], ["Ga", 0.1671, 0.1658, 0.0559], ["Ga", 0.3345, 0.5014, 0.0574], ["Ga", 0.5003, 0.8334, 0.0569], ["Ga", 0.4994, 0.333, 0.0571], ["Ga", 0.6679, 0.667, 0.0565], ["Ga", 0.8346, 1.0, 0.0565], ["Ga", 0.6678, 0.1675, 0.0565], ["Ga", 0.8335, 0.5008, 0.0571], ["Ga", 0.0002, 0.8329, 0.0565], ["Ga", 0.9999, 0.3335, 0.0574], ["N", 0.0, 0.5, 0.0707], ["N", 0.1667, 0.8333, 0.0707], ["N", 0.0, 0.0, 0.0707], ["N", 0.1667, 0.3333, 0.0707], ["N", 0.3333, 0.6667, 0.0707], ["N", 0.3333, 0.1667, 0.0707], ["N", 0.5, 0.5, 0.0707], ["N", 0.6667, 0.8333, 0.0707], ["N", 0.5, 0.0, 0.0707], ["N", 0.6667, 0.3333, 0.0707], ["N", 0.8333, 0.6667, 0.0707], ["N", 0.8333, 0.1667, 0.0707], ["Ga", 0.0, 0.5, 0.1135], ["Ga", 0.1667, 0.8333, 0.1135], ["Ga", 0.0, 0.0, 0.1135], ["Ga", 0.1667, 0.3333, 0.1135], ["Ga", 0.3333, 0.6667, 0.1135], ["Ga", 0.3333, 0.1667, 0.1135], ["Ga", 0.5, 0.5, 0.1135], ["Ga", 0.6667, 0.8333, 0.1135], ["Ga", 0.5, 0.0, 0.1135], ["Ga", 0.6667, 0.3333, 0.1135], ["Ga", 0.8333, 0.6667, 0.1135], ["Ga", 0.8333, 0.1667, 0.1135], ["N", 0.1667, 0.6667, 0.1275], ["N", 0.3333, 1.0, 0.1275], ["N", 0.1667, 0.1667, 0.1275], ["N", 0.3333, 0.5, 0.1275], ["N", 0.5, 0.8333, 0.1275], ["N", 0.5, 0.3333, 0.1275], ["N", 0.6667, 0.6667, 0.1275], ["N", 0.8333, 1.0, 0.1275], ["N", 0.6667, 0.1667, 0.1275], ["N", 0.8333, 0.5, 0.1275], ["N", 0.0, 0.8333, 0.1275], ["N", 1.0, 0.3333, 0.1275], ["Ga", 0.1667, 0.6667, 0.1702], ["Ga", 0.3333, 1.0, 0.1702], ["Ga", 0.1667, 0.1667, 0.1702], ["Ga", 0.3333, 0.5, 0.1702], ["Ga", 0.5, 0.8333, 0.1702], ["Ga", 0.5, 0.3333, 0.1702], ["Ga", 0.6667, 0.6667, 0.1702], ["Ga", 0.8333, 1.0, 0.1702], ["Ga", 0.6667, 0.1667, 0.1702], ["Ga", 0.8333, 0.5, 0.1702], ["Ga", 0.0, 0.8333, 0.1702], ["Ga", 1.0, 0.3333, 0.1702], ["N", 0.0, 0.5, 0.1842], ["N", 0.1667, 0.8333, 0.1842], ["N", 0.0, 0.0, 0.1842], ["N", 0.1667, 0.3333, 0.1842], ["N", 0.3333, 0.6667, 0.1842], ["N", 0.3333, 0.1667, 0.1842], ["N", 0.5, 0.5, 0.1842], ["N", 0.6667, 0.8333, 0.1842], ["N", 0.5, 0.0, 0.1842], ["N", 0.6667, 0.3333, 0.1842], ["N", 0.8333, 0.6667, 0.1842], ["N", 0.8333, 0.1667, 0.1842], ["Ga", 0.0, 0.5, 0.227], ["Ga", 0.1667, 0.8333, 0.227], ["Ga", 0.0, 0.0, 0.227], ["Ga", 0.1667, 0.3333, 0.227], ["Ga", 0.3333, 0.6667, 0.227], ["Ga", 0.3333, 0.1667, 0.227], ["Ga", 0.5, 0.5, 0.227], ["Ga", 0.6667, 0.8333, 0.227], ["Ga", 0.5, 0.0, 0.227], ["Ga", 0.6667, 0.3333, 0.227], ["Ga", 0.8333, 0.6667, 0.227], ["Ga", 0.8333, 0.1667, 0.227], ["N", 0.1667, 0.6667, 0.2409], ["N", 0.3333, 1.0, 0.2409], ["N", 0.1667, 0.1667, 0.2409], ["N", 0.3333, 0.5, 0.2409], ["N", 0.5, 0.8333, 0.2409], ["N", 0.5, 0.3333, 0.2409], ["N", 0.6667, 0.6667, 0.2409], ["N", 0.8333, 1.0, 0.2409], ["N", 0.6667, 0.1667, 0.2409], ["N", 0.8333, 0.5, 0.2409], ["N", 0.0, 0.8333, 0.2409], ["N", 1.0, 0.3333, 0.2409], ["H", 0.3333, 1.0, 0.2632], ["H", 0.1667, 0.1667, 0.2632], ["H", 0.3333, 0.5, 0.2632], ["H", 0.5, 0.8333, 0.2632], ["H", 0.6667, 0.6667, 0.2632], ["H", 0.6667, 0.1667, 0.2632], ["H", 0.8333, 0.5, 0.2632], ["H", 0.0, 0.8333, 0.2632], ["H", 1.0, 0.3333, 0.2632], ["O", 0.6145, 0.4042, 0.9097], ["O", 0.0238, 0.5311, 0.6532], ["Hf", 0.1869, 0.698, 0.9043], ["O", 0.1626, 0.8889, 0.9076], ["O", 0.4643, 0.5739, 0.8116], ["Hf", 0.1935, 0.6995, 0.8201], ["Hf", 0.8741, 0.9546, 0.8595], ["O", 0.1907, 0.5257, 0.9187], ["O", 0.3231, 0.1627, 0.6579], ["O", 0.3103, 0.8188, 0.7025], ["Hf", 0.2057, 0.2663, 0.8879], ["O", 0.0033, 0.5826, 0.7111], ["O", 0.0329, 0.1907, 0.915], ["O", 0.6567, 0.227, 0.8582], ["Hf", 0.6967, 0.1411, 0.6793], ["Hf", 0.3512, 0.0164, 0.9316], ["Al", 0.5985, 0.725, 0.7405], ["Al", 0.4453, 0.1858, 0.7276], ["O", 0.9837, 0.9437, 0.9571], ["O", 0.4564, 0.4829, 0.6552], ["O", 0.357, 0.6887, 0.6512], ["O", 0.3734, 0.1848, 0.9568], ["O", 0.798, 0.0474, 0.694], ["O", 0.4852, 0.9875, 0.9614], ["O", 0.4159, 0.3798, 0.7778], ["O", 0.1726, 0.5161, 0.8087], ["Al", 0.9597, 0.1282, 0.6713], ["O", 0.2975, 0.7941, 0.7852], ["Hf", 0.8514, 0.9941, 0.9358], ["O", 0.921, 0.1179, 0.8078], ["O", 0.6708, 0.8551, 0.7694], ["O", 0.436, 0.087, 0.7618], ["Hf", 0.8468, 0.4941, 0.675], ["O", 0.6537, 0.0795, 0.798], ["Hf", 0.7883, 0.7795, 0.6773], ["O", 0.2954, 0.5188, 0.6912], ["O", 0.967, 0.8242, 0.8559], ["O", 0.6489, 0.3732, 0.9625], ["O", 0.6773, 0.6188, 0.7531], ["O", 0.5234, 0.1228, 0.9062], ["O", 0.8345, 0.6579, 0.6508], ["Al", 0.6187, 0.1996, 0.771], ["O", 0.2139, 0.7511, 0.8628], ["Hf", 0.8028, 0.4778, 0.9333], ["Al", 0.4714, 0.6425, 0.6717], ["Al", 0.4884, 0.3623, 0.9397], ["O", 0.207, 0.3102, 0.8074], ["O", 0.0982, 0.0933, 0.8591], ["O", 0.3978, 0.6837, 0.9589], ["O", 0.9099, 0.8477, 0.7141], ["Hf", 0.7169, 0.1512, 0.8926], ["O", 0.4007, 0.3401, 0.8528], ["O", 0.6673, 0.9835, 0.9168], ["Hf", 0.6671, 0.7175, 0.8037], ["Hf", 0.3426, 0.989, 0.6795], ["O", 0.7005, 0.3269, 0.6533], ["O", 0.9314, 0.0558, 0.7553], ["O", 0.8518, 0.1785, 0.6489], ["Al", 0.8271, 0.4799, 0.8031], ["O", 0.8597, 0.6634, 0.9584], ["O", 0.7777, 0.2016, 0.7549], ["O", 0.9918, 0.6224, 0.8162], ["O", 0.6744, 0.8648, 0.9606], ["Al", 0.0081, 0.0446, 0.7888], ["Hf", 0.245, 0.9361, 0.7748], ["Al", 0.7778, 0.0525, 0.7751], ["Hf", 0.0704, 0.0258, 0.7299], ["O", 0.5249, 0.1228, 0.7026], ["O", 0.2657, 0.0538, 0.7154], ["O", 0.1548, 0.8825, 0.8162], ["O", 0.4766, 0.4894, 0.9619], ["O", 0.1946, 0.8233, 0.6545], ["O", 0.7682, 0.6076, 0.812], ["O", 0.4268, 0.6097, 0.7499], ["Hf", 0.4844, 0.2351, 0.873], ["O", 0.1286, 0.2768, 0.6525], ["O", 0.8882, 0.3561, 0.8197], ["O", 0.3536, 0.3943, 0.9171], ["O", 0.9459, 0.4537, 0.9618], ["O", 0.3742, 0.8391, 0.9178], ["O", 0.9396, 0.966, 0.6549], ["Hf", 0.1792, 0.9613, 0.8641], ["O", 0.1385, 0.3723, 0.865], ["O", 0.3016, 0.1419, 0.8975], ["O", 0.0975, 0.172, 0.7005], ["O", 0.0742, 0.8255, 0.75], ["Al", 0.952, 0.7605, 0.8202], ["O", 0.9879, 0.6449, 0.9166], ["Hf", 0.8921, 0.6646, 0.7363], ["O", 0.6608, 0.3172, 0.8019], ["Al", 0.39, 0.3886, 0.817], ["O", 0.7691, 0.5882, 0.7009], ["O", 0.1631, 0.0738, 0.7717], ["O", 0.8853, 0.169, 0.9611], ["Al", 0.5202, 0.8647, 0.9424], ["O", 0.6009, 0.7177, 0.702], ["Al", 0.0182, 0.8021, 0.9399], ["Hf", 0.2923, 0.3278, 0.6818], ["O", 0.8564, 0.8994, 0.9003], ["O", 0.1828, 0.3895, 0.964], ["O", 0.848, 0.3318, 0.9124], ["Al", 0.3362, 0.5093, 0.9434], ["O", 0.4163, 0.3377, 0.7178], ["O", 0.3714, 0.0693, 0.8486], ["O", 0.178, 0.8549, 0.96], ["O", 0.6343, 0.7706, 0.6505], ["Al", 0.5353, 0.4358, 0.7486], ["Hf", 0.9295, 0.3861, 0.7391], ["Hf", 0.2812, 0.4781, 0.7752], ["O", 0.5143, 0.0158, 0.6533], ["Al", 0.7146, 0.2144, 0.8236], ["O", 0.8808, 0.5088, 0.7642], ["Hf", 0.2032, 0.6489, 0.6808], ["Hf", 0.045, 0.3144, 0.8277], ["O", 0.1085, 0.4053, 0.7505], ["Hf", 0.0185, 0.3472, 0.9369], ["O", 0.8351, 0.121, 0.8634], ["O", 0.7007, 0.8238, 0.839], ["O", 0.6063, 0.3233, 0.7452], ["O", 0.9076, 0.8691, 0.8], ["O", 0.8329, 0.3267, 0.6998]]}, "structure_after_r2scan": {"lattice_angstrom": [[9.567, 5.524, 0.0], [-9.567, 5.524, 0.0], [0.0, 0.0, 45.774]], "sites_fractional": [["Ga", 0.0023, 0.5018, 0.6123], ["Ga", 0.1668, 0.8312, 0.6143], ["Ga", 0.9914, 0.994, 0.6146], ["Ga", 0.1582, 0.3266, 0.613], ["Ga", 0.3335, 0.6685, 0.6111], ["Ga", 0.3283, 0.1649, 0.6165], ["Ga", 0.4941, 0.4964, 0.6146], ["Ga", 0.6605, 0.827, 0.6116], ["Ga", 0.4996, 0.9998, 0.6131], ["Ga", 0.666, 0.3302, 0.6132], ["Ga", 0.8314, 0.665, 0.6103], ["Ga", 0.8322, 0.1675, 0.6098], ["N", 0.1669, 0.6678, 0.5983], ["N", 0.3319, 0.0011, 0.6003], ["N", 0.1612, 0.1599, 0.6], ["N", 0.3278, 0.4959, 0.5994], ["N", 0.4994, 0.8349, 0.598], ["N", 0.4968, 0.3307, 0.601], ["N", 0.6609, 0.6594, 0.5981], ["N", 0.8284, 0.9954, 0.5985], ["N", 0.6638, 0.1654, 0.598], ["N", 0.8331, 0.4978, 0.5987], ["N", 0.0012, 0.8339, 0.5996], ["N", 0.0001, 0.3362, 0.5978], ["Ga", 0.1666, 0.6673, 0.556], ["Ga", 0.3331, 0.0007, 0.5573], ["Ga", 0.1662, 0.1652, 0.5571], ["Ga", 0.3326, 0.4991, 0.5566], ["Ga", 0.5003, 0.8344, 0.5558], ["Ga", 0.4991, 0.3328, 0.5574], ["Ga", 0.6652, 0.665, 0.5559], ["Ga", 0.8331, 0.999, 0.5561], ["Ga", 0.6657, 0.1664, 0.5559], ["Ga", 0.8333, 0.4992, 0.5561], ["Ga", 0.0013, 0.8346, 0.5566], ["Ga", 0.001, 0.3346, 0.5557], ["N", 0.0, 0.5, 0.5422], ["N", 0.1667, 0.8333, 0.5422], ["N", 0.0, 0.0, 0.5422], ["N", 0.1667, 0.3333, 0.5422], ["N", 0.3333, 0.6667, 0.5422], ["N", 0.3333, 0.1667, 0.5422], ["N", 0.5, 0.5, 0.5422], ["N", 0.6667, 0.8333, 0.5422], ["N", 0.5, 0.0, 0.5422], ["N", 0.6667, 0.3333, 0.5422], ["N", 0.8333, 0.6667, 0.5422], ["N", 0.8333, 0.1667, 0.5422], ["Ga", 0.0, 0.5, 0.4995], ["Ga", 0.1667, 0.8333, 0.4995], ["Ga", 0.0, 0.0, 0.4995], ["Ga", 0.1667, 0.3333, 0.4995], ["Ga", 0.3333, 0.6667, 0.4995], ["Ga", 0.3333, 0.1667, 0.4995], ["Ga", 0.5, 0.5, 0.4995], ["Ga", 0.6667, 0.8333, 0.4995], ["Ga", 0.5, 0.0, 0.4995], ["Ga", 0.6667, 0.3333, 0.4995], ["Ga", 0.8333, 0.6667, 0.4995], ["Ga", 0.8333, 0.1667, 0.4995], ["N", 0.1667, 0.6667, 0.4855], ["N", 0.3333, 1.0, 0.4855], ["N", 0.1667, 0.1667, 0.4855], ["N", 0.3333, 0.5, 0.4855], ["N", 0.5, 0.8333, 0.4855], ["N", 0.5, 0.3333, 0.4855], ["N", 0.6667, 0.6667, 0.4855], ["N", 0.8333, 1.0, 0.4855], ["N", 0.6667, 0.1667, 0.4855], ["N", 0.8333, 0.5, 0.4855], ["N", 0.0, 0.8333, 0.4855], ["N", 1.0, 0.3333, 0.4855], ["Ga", 0.1667, 0.6667, 0.4427], ["Ga", 0.3333, 1.0, 0.4427], ["Ga", 0.1667, 0.1667, 0.4427], ["Ga", 0.3333, 0.5, 0.4427], ["Ga", 0.5, 0.8333, 0.4427], ["Ga", 0.5, 0.3333, 0.4427], ["Ga", 0.6667, 0.6667, 0.4427], ["Ga", 0.8333, 1.0, 0.4427], ["Ga", 0.6667, 0.1667, 0.4427], ["Ga", 0.8333, 0.5, 0.4427], ["Ga", 0.0, 0.8333, 0.4427], ["Ga", 1.0, 0.3333, 0.4427], ["N", 0.0, 0.5, 0.4288], ["N", 0.1667, 0.8333, 0.4288], ["N", 0.0, 0.0, 0.4288], ["N", 0.1667, 0.3333, 0.4288], ["N", 0.3333, 0.6667, 0.4288], ["N", 0.3333, 0.1667, 0.4288], ["N", 0.5, 0.5, 0.4288], ["N", 0.6667, 0.8333, 0.4288], ["N", 0.5, 0.0, 0.4288], ["N", 0.6667, 0.3333, 0.4288], ["N", 0.8333, 0.6667, 0.4288], ["N", 0.8333, 0.1667, 0.4288], ["Ga", 0.0, 0.5, 0.386], ["Ga", 0.1667, 0.8333, 0.386], ["Ga", 0.0, 0.0, 0.386], ["Ga", 0.1667, 0.3333, 0.386], ["Ga", 0.3333, 0.6667, 0.386], ["Ga", 0.3333, 0.1667, 0.386], ["Ga", 0.5, 0.5, 0.386], ["Ga", 0.6667, 0.8333, 0.386], ["Ga", 0.5, 0.0, 0.386], ["Ga", 0.6667, 0.3333, 0.386], ["Ga", 0.8333, 0.6667, 0.386], ["Ga", 0.8333, 0.1667, 0.386], ["N", 0.1667, 0.6667, 0.372], ["N", 0.3333, 1.0, 0.372], ["N", 0.1667, 0.1667, 0.372], ["N", 0.3333, 0.5, 0.372], ["N", 0.5, 0.8333, 0.372], ["N", 0.5, 0.3333, 0.372], ["N", 0.6667, 0.6667, 0.372], ["N", 0.8333, 1.0, 0.372], ["N", 0.6667, 0.1667, 0.372], ["N", 0.8333, 0.5, 0.372], ["N", 0.0, 0.8333, 0.372], ["N", 1.0, 0.3333, 0.372], ["H", 0.3333, 1.0, 0.3497], ["H", 0.1667, 0.1667, 0.3497], ["H", 0.3333, 0.5, 0.3497], ["H", 0.5, 0.8333, 0.3497], ["H", 0.6667, 0.6667, 0.3497], ["H", 0.6667, 0.1667, 0.3497], ["H", 0.8333, 0.5, 0.3497], ["H", 0.0, 0.8333, 0.3497], ["H", 1.0, 0.3333, 0.3497], ["Ga", 0.9953, 0.4973, 0.0008], ["Ga", 0.1715, 0.8357, 0.0002], ["Ga", 0.0011, 0.9931, 0.9979], ["Ga", 0.1698, 0.3387, 0.0024], ["Ga", 0.3424, 0.6703, 0.9989], ["Ga", 0.3395, 0.1713, 0.9983], ["Ga", 0.501, 0.5018, 0.0015], ["Ga", 0.6684, 0.8356, 0.9999], ["Ga", 0.5019, 0.0034, 0.0011], ["Ga", 0.6663, 0.3387, 0.0009], ["Ga", 0.8354, 0.6664, 0.999], ["Ga", 0.8392, 0.1675, 0.0003], ["N", 0.17, 0.6657, 0.012], ["N", 0.3354, 0.0045, 0.0142], ["N", 0.1675, 0.1654, 0.0114], ["N", 0.337, 0.505, 0.0155], ["N", 0.5033, 0.837, 0.0146], ["N", 0.4984, 0.334, 0.0152], ["N", 0.6703, 0.6694, 0.0132], ["N", 0.8387, 0.9997, 0.0137], ["N", 0.6717, 0.1712, 0.0129], ["N", 0.8333, 0.5026, 0.0151], ["N", 0.0023, 0.8316, 0.014], ["N", 0.0009, 0.3345, 0.0153], ["Ga", 0.1675, 0.6664, 0.0559], ["Ga", 0.3335, 0.0011, 0.0566], ["Ga", 0.1667, 0.1656, 0.0557], ["Ga", 0.3342, 0.5014, 0.0573], ["Ga", 0.5003, 0.8334, 0.0568], ["Ga", 0.4992, 0.333, 0.0571], ["Ga", 0.6677, 0.6673, 0.0563], ["Ga", 0.8344, 0.9998, 0.0563], ["Ga", 0.6677, 0.1676, 0.0563], ["Ga", 0.8332, 0.5008, 0.057], ["Ga", 0.9998, 0.833, 0.0564], ["Ga", 0.9997, 0.3335, 0.0573], ["N", 0.0, 0.5, 0.0707], ["N", 0.1667, 0.8333, 0.0707], ["N", 0.0, 0.0, 0.0707], ["N", 0.1667, 0.3333, 0.0707], ["N", 0.3333, 0.6667, 0.0707], ["N", 0.3333, 0.1667, 0.0707], ["N", 0.5, 0.5, 0.0707], ["N", 0.6667, 0.8333, 0.0707], ["N", 0.5, 0.0, 0.0707], ["N", 0.6667, 0.3333, 0.0707], ["N", 0.8333, 0.6667, 0.0707], ["N", 0.8333, 0.1667, 0.0707], ["Ga", 0.0, 0.5, 0.1135], ["Ga", 0.1667, 0.8333, 0.1135], ["Ga", 0.0, 0.0, 0.1135], ["Ga", 0.1667, 0.3333, 0.1135], ["Ga", 0.3333, 0.6667, 0.1135], ["Ga", 0.3333, 0.1667, 0.1135], ["Ga", 0.5, 0.5, 0.1135], ["Ga", 0.6667, 0.8333, 0.1135], ["Ga", 0.5, 0.0, 0.1135], ["Ga", 0.6667, 0.3333, 0.1135], ["Ga", 0.8333, 0.6667, 0.1135], ["Ga", 0.8333, 0.1667, 0.1135], ["N", 0.1667, 0.6667, 0.1275], ["N", 0.3333, 1.0, 0.1275], ["N", 0.1667, 0.1667, 0.1275], ["N", 0.3333, 0.5, 0.1275], ["N", 0.5, 0.8333, 0.1275], ["N", 0.5, 0.3333, 0.1275], ["N", 0.6667, 0.6667, 0.1275], ["N", 0.8333, 1.0, 0.1275], ["N", 0.6667, 0.1667, 0.1275], ["N", 0.8333, 0.5, 0.1275], ["N", 0.0, 0.8333, 0.1275], ["N", 1.0, 0.3333, 0.1275], ["Ga", 0.1667, 0.6667, 0.1702], ["Ga", 0.3333, 1.0, 0.1702], ["Ga", 0.1667, 0.1667, 0.1702], ["Ga", 0.3333, 0.5, 0.1702], ["Ga", 0.5, 0.8333, 0.1702], ["Ga", 0.5, 0.3333, 0.1702], ["Ga", 0.6667, 0.6667, 0.1702], ["Ga", 0.8333, 1.0, 0.1702], ["Ga", 0.6667, 0.1667, 0.1702], ["Ga", 0.8333, 0.5, 0.1702], ["Ga", 0.0, 0.8333, 0.1702], ["Ga", 1.0, 0.3333, 0.1702], ["N", 0.0, 0.5, 0.1842], ["N", 0.1667, 0.8333, 0.1842], ["N", 0.0, 0.0, 0.1842], ["N", 0.1667, 0.3333, 0.1842], ["N", 0.3333, 0.6667, 0.1842], ["N", 0.3333, 0.1667, 0.1842], ["N", 0.5, 0.5, 0.1842], ["N", 0.6667, 0.8333, 0.1842], ["N", 0.5, 0.0, 0.1842], ["N", 0.6667, 0.3333, 0.1842], ["N", 0.8333, 0.6667, 0.1842], ["N", 0.8333, 0.1667, 0.1842], ["Ga", 0.0, 0.5, 0.227], ["Ga", 0.1667, 0.8333, 0.227], ["Ga", 0.0, 0.0, 0.227], ["Ga", 0.1667, 0.3333, 0.227], ["Ga", 0.3333, 0.6667, 0.227], ["Ga", 0.3333, 0.1667, 0.227], ["Ga", 0.5, 0.5, 0.227], ["Ga", 0.6667, 0.8333, 0.227], ["Ga", 0.5, 0.0, 0.227], ["Ga", 0.6667, 0.3333, 0.227], ["Ga", 0.8333, 0.6667, 0.227], ["Ga", 0.8333, 0.1667, 0.227], ["N", 0.1667, 0.6667, 0.2409], ["N", 0.3333, 1.0, 0.2409], ["N", 0.1667, 0.1667, 0.2409], ["N", 0.3333, 0.5, 0.2409], ["N", 0.5, 0.8333, 0.2409], ["N", 0.5, 0.3333, 0.2409], ["N", 0.6667, 0.6667, 0.2409], ["N", 0.8333, 1.0, 0.2409], ["N", 0.6667, 0.1667, 0.2409], ["N", 0.8333, 0.5, 0.2409], ["N", 0.0, 0.8333, 0.2409], ["N", 1.0, 0.3333, 0.2409], ["H", 0.3333, 1.0, 0.2632], ["H", 0.1667, 0.1667, 0.2632], ["H", 0.3333, 0.5, 0.2632], ["H", 0.5, 0.8333, 0.2632], ["H", 0.6667, 0.6667, 0.2632], ["H", 0.6667, 0.1667, 0.2632], ["H", 0.8333, 0.5, 0.2632], ["H", 0.0, 0.8333, 0.2632], ["H", 1.0, 0.3333, 0.2632], ["O", 0.6083, 0.4043, 0.9097], ["O", 0.0198, 0.5369, 0.653], ["Hf", 0.1835, 0.6991, 0.9039], ["O", 0.1595, 0.8889, 0.908], ["O", 0.4497, 0.5725, 0.8126], ["Hf", 0.1899, 0.7126, 0.8193], ["Hf", 0.8742, 0.959, 0.8567], ["O", 0.1861, 0.5261, 0.9189], ["O", 0.3183, 0.1651, 0.6578], ["O", 0.3075, 0.8239, 0.7025], ["Hf", 0.1985, 0.2677, 0.888], ["O", 0.9966, 0.5935, 0.7109], ["O", 0.0271, 0.1927, 0.9147], ["O", 0.6531, 0.2355, 0.8585], ["Hf", 0.6935, 0.1479, 0.6796], ["Hf", 0.3492, 0.017, 0.9315], ["Al", 0.5931, 0.7383, 0.7406], ["Al", 0.4396, 0.1908, 0.7278], ["O", 0.979, 0.9428, 0.9567], ["O", 0.4512, 0.4862, 0.655], ["O", 0.3521, 0.6919, 0.6512], ["O", 0.3709, 0.185, 0.957], ["O", 0.7947, 0.0545, 0.6946], ["O", 0.4826, 0.9874, 0.9613], ["O", 0.402, 0.3898, 0.7762], ["O", 0.1683, 0.5252, 0.8085], ["Al", 0.9553, 0.1319, 0.6716], ["O", 0.2919, 0.8015, 0.7839], ["Hf", 0.8492, 0.9952, 0.9344], ["O", 0.9146, 0.1533, 0.8058], ["O", 0.6729, 0.8686, 0.7699], ["O", 0.4353, 0.0969, 0.762], ["Hf", 0.8425, 0.5019, 0.6748], ["O", 0.6511, 0.0988, 0.7979], ["Hf", 0.7827, 0.7841, 0.6774], ["O", 0.2907, 0.5227, 0.6912], ["O", 0.9666, 0.824, 0.8565], ["O", 0.6463, 0.3746, 0.9625], ["O", 0.6631, 0.6243, 0.7522], ["O", 0.5191, 0.1233, 0.906], ["O", 0.8334, 0.6653, 0.6505], ["Al", 0.6168, 0.2129, 0.7711], ["O", 0.2078, 0.7519, 0.8625], ["Hf", 0.7984, 0.4785, 0.9329], ["Al", 0.4655, 0.6454, 0.6717], ["Al", 0.4844, 0.3627, 0.9398], ["O", 0.1837, 0.298, 0.8062], ["O", 0.0975, 0.0979, 0.8595], ["O", 0.3941, 0.6839, 0.9587], ["O", 0.8993, 0.8542, 0.7148], ["Hf", 0.7123, 0.1526, 0.8918], ["O", 0.3922, 0.3375, 0.8511], ["O", 0.6637, 0.9853, 0.9163], ["Hf", 0.6464, 0.7231, 0.804], ["Hf", 0.339, 0.9948, 0.6798], ["O", 0.6984, 0.3333, 0.6531], ["O", 0.9382, 0.0742, 0.7573], ["O", 0.8469, 0.1812, 0.649], ["Al", 0.8257, 0.5008, 0.8024], ["O", 0.8572, 0.6634, 0.9585], ["O", 0.7751, 0.2141, 0.7544], ["O", 0.9909, 0.643, 0.8139], ["O", 0.6715, 0.865, 0.96], ["Al", 0.0368, 0.1017, 0.7917], ["Hf", 0.2423, 0.9465, 0.7738], ["Al", 0.7812, 0.0705, 0.776], ["Hf", 0.0615, 0.0315, 0.7317], ["O", 0.5209, 0.1308, 0.7025], ["O", 0.2603, 0.0539, 0.7166], ["O", 0.1598, 0.8973, 0.8157], ["O", 0.4707, 0.4879, 0.9621], ["O", 0.1926, 0.8286, 0.6545], ["O", 0.7763, 0.6431, 0.8077], ["O", 0.4211, 0.6363, 0.752], ["Hf", 0.4783, 0.2379, 0.8733], ["O", 0.1236, 0.28, 0.6523], ["O", 0.8828, 0.3808, 0.8222], ["O", 0.3496, 0.3953, 0.9169], ["O", 0.9408, 0.4536, 0.962], ["O", 0.371, 0.8394, 0.9176], ["O", 0.9351, 0.9699, 0.6549], ["Hf", 0.1756, 0.9646, 0.8649], ["O", 0.138, 0.3789, 0.8649], ["O", 0.2959, 0.1437, 0.8978], ["O", 0.0927, 0.1745, 0.7005], ["O", 0.0569, 0.8334, 0.7523], ["Al", 0.9593, 0.789, 0.8188], ["O", 0.9847, 0.6443, 0.9167], ["Hf", 0.8814, 0.6716, 0.7362], ["O", 0.6585, 0.3371, 0.8015], ["Al", 0.3723, 0.3849, 0.816], ["O", 0.7607, 0.5943, 0.7004], ["O", 0.1694, 0.0898, 0.7714], ["O", 0.8828, 0.169, 0.961], ["Al", 0.518, 0.8656, 0.9419], ["O", 0.5929, 0.7246, 0.7021], ["Al", 0.0154, 0.8017, 0.94], ["Hf", 0.2856, 0.331, 0.6817], ["O", 0.8558, 0.9061, 0.8985], ["O", 0.1783, 0.3894, 0.9639], ["O", 0.8424, 0.3311, 0.9123], ["Al", 0.331, 0.5092, 0.9432], ["O", 0.4089, 0.3414, 0.7175], ["O", 0.3695, 0.0689, 0.8498], ["O", 0.1745, 0.8545, 0.9602], ["O", 0.6294, 0.7721, 0.6504], ["Al", 0.5273, 0.4415, 0.7479], ["Hf", 0.925, 0.3975, 0.7385], ["Hf", 0.2753, 0.4912, 0.7743], ["O", 0.5115, 0.0216, 0.6534], ["Al", 0.7107, 0.234, 0.8235], ["O", 0.8737, 0.517, 0.7636], ["Hf", 0.1989, 0.655, 0.6809], ["Hf", 0.0351, 0.333, 0.8286], ["O", 0.105, 0.418, 0.7493], ["Hf", 0.0133, 0.3487, 0.937], ["O", 0.8356, 0.1273, 0.8628], ["O", 0.6875, 0.8266, 0.8393], ["O", 0.6003, 0.3321, 0.745], ["O", 0.9351, 0.9327, 0.8093], ["O", 0.8305, 0.3354, 0.6993]]}, "definitions": "The barrier for holes is the channel's valence edge less the insulator's, and that for electrons is the insulator's conduction edge less the channel's. By our own rule, the glass's valence edge passes over one filled level for every 20 anions, which in oxides usually puts it 0.2 to 0.7 eV under the highest, and with nitrogen can put it further. Its conduction edge passes over up to as many empty levels that are spread over fewer than ten atoms.", "run_times": ["r²SCAN and HSE06 on the channel's crystal (4 atoms): 11 s on 16 vCPUs (Intel Xeon).", "melt, quench and vibrations of the glass with PET-MAD, 6 runs (112 atoms): 1,629 to 2,533 s each on 4 vCPUs (AMD EPYC).", "r²SCAN relaxation of the glass in the DFT code, 6 runs (112 atoms): 223 to 724 s each on 16 vCPUs (AMD EPYC, Intel Xeon).", "levels of the glass in the DFT code, once with HSE06 and twice with dielectric-dependent PBE0, 6 runs (112 atoms): 414 to 774 s each on 16 vCPUs (AMD EPYC, Intel Xeon).", "melt and quench of the insulator on the channel with PET-MAD, 10 runs (289 atoms): 720 to 1,611 s each on 16 vCPUs (AMD EPYC, Intel Xeon).", "r²SCAN relaxation of the stack in the DFT code, 10 runs (379 atoms): 372 to 652 s each on 16 vCPUs (AMD EPYC, Intel Xeon)."]}